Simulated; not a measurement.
{"formula": "La2CuSbS5", "space_group": "Ima2", "property": "surface energy and band edges", "of": {"face": "(1 0 1)", "terminations": ["half a plane of S, with S at 0.18 Å and S at 0.30 Å beneath it as cut", "half a plane of S, with S at 1.06 Å and Sb at 1.30 Å beneath it as cut"]}, "method": {"name": "r²SCAN on a slab", "program": "dft"}, "notes": ["The cut leaves half of one plane on each side, and a face that ends in a whole plane can have very different values.", "The cut breaks 13.7 La–S (2.90 to 3.33 Å), 2.6 Cu–S (2.22 to 2.39 Å), 1.7 La–Sb (3.51 Å) and 1.7 Sb–S (2.93 Å) bonds per nm², for the two new faces together.", "The slab's two sides differ, so its energy and stress are their means, and any pair of numbers is in the order of the terminations.", "The slab is bare and stoichiometric. A learned potential (PET-OMat) chose its cut.", "The values leave out spin–orbit coupling.", "The remaining notes are on the crystal's structure and ground state.", "r²SCAN puts Cu's and Ag's filled d levels too high, so such a compound's gap is typically 0.6 to 1.1 eV too narrow, and can close."], "caution": "Some of these results are doubtful; see the notes after them.", "structure": {"cell": {"a": 13.302, "b": 7.603, "c": 7.71}, "sites": [["La", "4a", 0, 0, 0], ["La", "4b", 0.25, 0.1372, 0.387], ["Cu", "4a", 0, 0, 0.5357], ["Sb", "4b", 0.25, 0.6766, 0.2217], ["S", "4b", 0.25, 0.5111, 0.4994], ["S", "8c", 0.1019, 0.6574, 0.8327], ["S", "8c", 0.1044, 0.1815, 0.6717]], "relaxed_in": "r²SCAN", "starting_structure": "a calculated one from the Materials Project", "slab": {"atoms": 108, "thickness_A": 20.0, "surface_cell": {"a": 8.58, "b": 13.75, "gamma": 82.3}}}, "values": {"mean_surface_energy_J_per_m2": null, "ionisation_energy_eV": null, "electron_affinity_eV": null}, "ground_state": {"method": "r²SCAN", "program": "dft", "energy_above_hull_meV_per_atom": 2, "magnetic_order": "none"}, "notes_on_the_results": {"notes": ["As cut, the slab has an electric field inside, from a polar cut or from charge that passes between its sides, and it wasn't relaxed. Another termination of this face needn't have one. Such a field tilts a slab's levels, and makes its energy depend on its thickness. So its figures are unreliable, and none is given as a value."], "on_the_method": {"known_error": "None applies, since it gives no value."}}, "run_times": {"this_property": ["The learned potential PET-OMat, first guess at the structure, which DFT may not use (18 atoms): 8 s on 4 vCPUs (AMD EPYC).", "The learned potential PET-OMat, screening and relaxations of candidate slabs, 5 runs (at most 128 atoms): from 77 s (1 face) to 10 min (12 faces) on 16 vCPUs (AMD EPYC), summing to 20 min.", "r²SCAN single point, 24 runs: from 11 s (36 atoms, 9 k-points, cell with vacuum) to 11 min (108 atoms, 28 k-points, cell with vacuum) on 16 vCPUs (AMD EPYC), summing to 68 min.", "r²SCAN single point, 7 runs: from 22 s (18 atoms, 36 k-points) to 44 s (18 atoms, 42 k-points) on 4 vCPUs (AMD EPYC), summing to 3.6 min.", "r²SCAN relaxation in a fixed cell, 7 runs (cell with vacuum): from 45 s (36 atoms, 9 k-points, 6 steps) to 5.4 min (90 atoms, 6 k-points, 9 steps) on 16 vCPUs (AMD EPYC), summing to 14 min.", "r²SCAN single point with band energies, 3 runs (cell with vacuum): from 77 s (54 atoms, 9 k-points, bands at 16 k-points) to 4.2 min (90 atoms, 6 k-points, bands at 14 k-points) on 16 vCPUs (AMD EPYC), summing to 6.8 min.", "r²SCAN single point with band energies, 2 runs (18 atoms, bands at 1 k-point): 11 s (16 k-points) and 17 s (3×3×3 k-mesh) on 4 vCPUs (AMD EPYC).", "HSE06 single point with band energies (18 atoms, 3×3×3 k-mesh, bands at 4 k-points): 48 s on 16 vCPUs (AMD EPYC).", "HSE06 single point, 2 runs (36 atoms, 4 k-points, cell with vacuum): 16 to 20 min each on 16 vCPUs (AMD EPYC).", "Together these used 39 vCPU-hours.", "These runs were for 9 cuts of its faces together."]}}